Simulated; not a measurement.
{"material": "Y₂Au on Ga₂AsP(110)", "family": "metallic compounds on III–V and II–VI semiconductors", "design": {"semiconductor": "Ga2AsP", "face": "(110)", "contact": "Y2Au"}, "name": "Y₂Au on Ga₂AsP(110)", "semiconductor": "Ga2AsP", "semiconductor_face": "(110)", "contact": "Y2Au", "contact_structure": "relaxed from COD 2018284", "contact_space_group": "Pnma", "spin": "none, so any magnetic order is left out", "terminating_element": null, "segregated_element": null, "method": "Periodic cells of alternating semiconductor and contact, each with two interfaces and its own orientation of the contact, which takes the strain. The learned potential PET-MAD chose each cell's endings and arrangement. Our DFT code then relaxed all but the semiconductor's middle in r²SCAN (PAW, 480 eV). A barrier joins r²SCAN's Fermi level to the bulk's HSE06 band edges through the electrostatic potential in that middle, with spin–orbit coupling in the valence edge. It and the interface energy are means of the cell's two interfaces. The interface energy is against the bulk semiconductor and the strained contact, whose strain energy is the learned potential's, at the chemical potentials given, which are in the middle of any range that is left free, and against the pure element for any added atoms. That with no reservoir has each cell at the potentials that favour it least, of those that the two crystals allow with the difference between the two mixed elements held as given. A relaxation has settled once its forces are under 0.12 eV/Å and the next step promises under 0.03 eV, or once they are under 0.35 eV/Å and two steps have gained under 0.03 eV.", "check_against_measurements": {"summary": "This method failed its comparison with measurements on such contacts. Against 47 published barriers of cleanly laid contacts on III–V crystals, nearly all pure metals and two on an antimony-covered face, it was 0.30 eV off (root mean square), and 0.19 eV too low on average. The difference between two contacts on one crystal was 0.22 eV off, which is worse than the 0.17 eV of predicting none, though the difference between two semiconductors under one metal did beat that. These compounds, the ordered alloys and interface energies are unchecked. So these values are this method's, and aren't known to be a real contact's.", "properties": {}}, "notes": ["arsenic's chemical potential is against its layers as r²SCAN relaxed them, which lie much further apart than in grey arsenic", "every interface is clean and at 0 K; the search lets the outer 3 to 4 Å of each crystal mix, which for a reactive metal can take up most or all of the contact, as that may be only 11 Å thick", "the search is short and can miss the lowest arrangement, and the barriers have no image lowering or band bending", "the k-mesh is shifted to leave out the zone's centre, so states at a band's very edge aren't sampled; a negative barrier means that the Fermi level lies in the band, and its size is rough", "VASP supplied the band edges' small steps from the k-mesh to the true extrema, and the spin–orbit shift", "the two mixed elements' chemical potentials differ as the energies of formation of GaAs and GaP do, or as nearly as the contact allows", "Ga₂AsP is an ordered crystal, which stands for the alloy with equal parts"], "caution": "Some of these results are doubtful; see the notes after them.", "electron_barrier_eV": 0.87, "hole_barrier_eV": 0.94, "hse06_band_gap_eV": 1.81, "interface_energy_J_per_m2": -1.78, "interface_energy_with_no_reservoir_J_per_m2": -1.07, "values_are": "means over the cells", "cells_without_a_result": 0, "barrier_standard_error_eV": 0.14, "barrier_standard_error_is": "from the 0.14 eV by which such a contact's cells usually scatter", "chemical_potentials_against_the_elements_eV": {"Ga": -0.44, "As": -0.44, "P": -0.59, "Y": -0.55, "Au": -1.1}, "cells": [{"contact_face": "(011)", "contact_strains_percent": [-4.7, -5.8], "area_angstrom2": 65.6, "formula": "As22Au12Ga34P20Y28", "electron_barrier_eV": 0.87, "hole_barrier_eV": 0.94, "interface_energy_J_per_m2": -1.78, "rough_electron_barriers_at_the_semiconductors_upper_and_lower_faces_from_the_field_in_its_middle_eV": [0.81, 0.92], "depth_of_the_deepest_atom_whose_bonding_differs_from_the_bulks_angstrom": 3.8, "k_mesh": [4, 4, 1], "largest_force_eV_per_angstrom": 0.077, "relaxation_settled": true, "thickest_mixed_layer_angstrom": 4.7, "contact_atoms": 40, "contact_atoms_over_3.6_angstrom_from_the_semiconductors": 20, "structure_from_the_learned_potential": {"lattice_angstrom": [[3.93, 5.561, 0.0], [-7.861, 5.561, 0.0], [-2.724, 3.659, 41.183]], "species": ["Au", "Au", "Y", "Y", "As", "As", "As", "Y", "Y", "As", "Y", "P", "Y", "P", "P", "Ga", "Ga", "Ga", "P", "Ga", "Ga", "Ga", "As", "As", "As", "Ga", "P", "Ga", "P", "Ga", "P", "As", "Ga", "As", "Ga", "As", "Ga", "Ga", "P", "Ga", "P", "Ga", "P", "As", "Ga", "As", "Ga", "As", "Ga", "Ga", "P", "Ga", "P", "Ga", "P", "As", "Ga", "As", "Ga", "As", "Ga", "Ga", "P", "Ga", "P", "Ga", "P", "As", "Ga", "As", "Ga", "As", "Ga", "Ga", "Ga", "P", "P", "Ga", "Y", "Y", "Ga", "P", "As", "Y", "Y", "As", "As", "Au", "Y", "Y", "Au", "P", "Y", "Y", "Au", "Au", "Y", "Y", "Y", "Y", "Au", "Au", "Y", "Y", "Y", "Y", "Au", "Au", "Y", "Y", "Y", "Y", "Au", "Au", "Y", "Y"], "cartesian_positions_angstrom": [[-0.739, 3.706, -16.033], [-2.6, 7.775, -15.67], [-0.157, 6.383, -14.623], [-2.582, 10.306, -14.036], [2.523, 5.5, -14.448], [-3.77, 3.688, -13.747], [-6.121, 7.394, -13.286], [-1.036, 2.555, -13.285], [-3.444, 6.707, -12.344], [-0.756, 5.156, -12.139], [2.042, 4.203, -11.842], [-3.124, 9.491, -11.525], [-0.416, 8.571, -11.083], [1.975, 6.934, -10.156], [-5.816, 7.284, -9.918], [-7.554, 5.674, -9.891], [-0.094, 5.618, -9.774], [-4.05, 5.618, -9.831], [-2.034, 6.932, -9.619], [-1.928, 2.636, -7.994], [-5.816, 8.311, -7.83], [-2.039, 8.329, -7.742], [0.02, 4.109, -7.888], [-3.916, 9.854, -7.854], [-3.934, 4.106, -7.886], [-3.924, 5.599, -5.89], [-1.972, 6.931, -5.859], [0.004, 0.083, -5.866], [-5.87, 6.958, -5.886], [-0.011, 5.583, -5.917], [1.948, 6.952, -5.944], [-3.93, 4.171, -3.931], [-1.965, 8.293, -3.931], [-3.93, 9.732, -3.931], [-5.896, 8.293, -3.931], [0.0, 4.171, -3.931], [-1.965, 2.732, -3.931], [-3.93, 5.61, -1.965], [-1.965, 6.951, -1.965], [0.0, 0.049, -1.965], [-5.896, 6.951, -1.965], [0.0, 5.61, -1.965], [1.965, 6.951, -1.965], [-3.93, 4.171, 0.0], [-1.965, 8.293, 0.0], [-3.93, 9.732, 0.0], [-5.896, 8.293, 0.0], [0.0, 4.171, 0.0], [-1.965, 2.732, 0.0], [-3.93, 5.61, 1.965], [-1.965, 6.951, 1.965], [0.0, 0.049, 1.965], [-5.896, 6.951, 1.965], [0.0, 5.61, 1.965], [1.965, 6.951, 1.965], [-3.93, 4.171, 3.931], [-1.965, 8.293, 3.931], [-3.93, 9.732, 3.931], [-5.896, 8.293, 3.931], [0.0, 4.171, 3.931], [-1.965, 2.732, 3.931], [-3.944, 5.662, 5.842], [-1.965, 6.945, 5.877], [-0.011, -0.0, 5.924], [-5.932, 6.928, 5.878], [0.022, 5.614, 5.902], [1.984, 6.953, 5.91], [-3.997, 4.218, 7.733], [-1.974, 2.901, 7.749], [-3.933, 9.613, 7.983], [-6.01, 8.267, 7.809], [-0.004, 4.308, 7.966], [-1.787, 8.093, 7.938], [3.492, 5.772, 9.767], [-4.179, 5.138, 9.961], [-2.091, 1.889, 9.861], [-6.107, 6.871, 9.858], [-0.68, 6.992, 10.045], [-3.626, 8.089, 10.635], [0.306, 3.687, 10.759], [-2.143, 5.384, 11.414], [-1.134, 9.036, 11.453], [2.744, 4.761, 11.917], [-6.379, 5.647, 12.582], [1.232, 8.097, 12.665], [-3.605, 6.639, 13.123], [0.226, 2.514, 13.299], [-1.431, 8.054, 14.188], [-5.043, 8.836, 14.334], [-0.53, 5.159, 14.11], [-6.775, 4.556, 15.708], [-2.23, 3.518, 15.36], [-0.506, 1.382, 15.799], [-4.091, 5.46, 15.598], [-3.002, 7.684, 17.155], [1.329, 4.906, 16.476], [-5.695, 8.064, 18.092], [-0.188, 7.697, 16.748], [-3.079, 10.303, 18.703], [-1.265, 4.249, 17.839], [-4.224, 5.364, 18.594], [-0.225, 2.1, 19.74], [1.504, 5.997, 19.216], [-2.188, 6.908, 19.981], [-3.369, 3.535, 20.598], [-5.626, 6.703, 21.376], [-5.046, 9.47, 20.856], [-0.415, 7.223, 22.446], [-0.149, 4.302, 21.764], [-2.92, 8.87, 22.771], [2.606, 6.421, 22.592], [-3.655, 4.672, 24.066], [-6.546, 5.911, 23.96], [-1.128, 3.242, 24.227], [-0.423, 6.576, 25.358], [-6.114, 8.684, 24.945]]}, "structure_relaxed_in_r2scan": {"lattice_angstrom": [[3.93, 5.561, 0.0], [-7.861, 5.561, 0.0], [-2.709, 3.647, 41.201]], "species": ["Au", "Au", "Y", "Y", "As", "As", "As", "Y", "Y", "As", "Y", "P", "Y", "P", "P", "Ga", "Ga", "Ga", "P", "Ga", "Ga", "Ga", "As", "As", "As", "Ga", "P", "Ga", "P", "Ga", "P", "As", "Ga", "As", "Ga", "As", "Ga", "Ga", "P", "Ga", "P", "Ga", "P", "As", "Ga", "As", "Ga", "As", "Ga", "Ga", "P", "Ga", "P", "Ga", "P", "As", "Ga", "As", "Ga", "As", "Ga", "Ga", "P", "Ga", "P", "Ga", "P", "As", "Ga", "As", "Ga", "As", "Ga", "Ga", "Ga", "P", "P", "Ga", "Y", "Y", "Ga", "P", "As", "Y", "Y", "As", "As", "Au", "Y", "Y", "Au", "P", "Y", "Y", "Au", "Au", "Y", "Y", "Y", "Y", "Au", "Au", "Y", "Y", "Y", "Y", "Au", "Au", "Y", "Y", "Y", "Y", "Au", "Au", "Y", "Y"], "cartesian_positions_angstrom": [[-0.779, 3.633, -16.021], [-2.608, 7.759, -15.666], [-0.184, 6.389, -14.646], [-2.597, 10.297, -14.036], [2.498, 5.495, -14.472], [-3.774, 3.662, -13.739], [-6.11, 7.39, -13.314], [-1.048, 2.537, -13.253], [-3.457, 6.711, -12.323], [-0.751, 5.159, -12.132], [2.034, 4.179, -11.862], [-3.134, 9.502, -11.524], [-0.404, 8.563, -11.075], [2.001, 6.946, -10.138], [-5.805, 7.271, -9.899], [-7.542, 5.667, -9.899], [-0.075, 5.625, -9.78], [-4.044, 5.599, -9.81], [-2.034, 6.924, -9.616], [-1.923, 2.638, -8.0], [-5.828, 8.314, -7.832], [-2.035, 8.331, -7.762], [0.018, 4.124, -7.878], [-3.92, 9.854, -7.858], [-3.926, 4.107, -7.86], [-3.918, 5.597, -5.894], [-1.972, 6.942, -5.855], [0.004, 0.086, -5.876], [-5.868, 6.961, -5.88], [-0.01, 5.598, -5.919], [1.954, 6.96, -5.932], [-3.93, 4.171, -3.931], [-1.965, 8.293, -3.931], [-3.93, 9.732, -3.931], [-5.896, 8.293, -3.931], [0.0, 4.171, -3.931], [-1.965, 2.732, -3.931], [-3.93, 5.61, -1.965], [-1.965, 6.951, -1.965], [0.0, 0.049, -1.965], [-5.896, 6.951, -1.965], [0.0, 5.61, -1.965], [1.965, 6.951, -1.965], [-3.93, 4.171, 0.0], [-1.965, 8.293, 0.0], [-3.93, 9.732, 0.0], [-5.896, 8.293, 0.0], [0.0, 4.171, 0.0], [-1.965, 2.732, 0.0], [-3.93, 5.61, 1.965], [-1.965, 6.951, 1.965], [0.0, 0.049, 1.965], [-5.896, 6.951, 1.965], [0.0, 5.61, 1.965], [1.965, 6.951, 1.965], [-3.93, 4.171, 3.931], [-1.965, 8.293, 3.931], [-3.93, 9.732, 3.931], [-5.896, 8.293, 3.931], [0.0, 4.171, 3.931], [-1.965, 2.732, 3.931], [-3.944, 5.662, 5.847], [-1.966, 6.946, 5.865], [-0.023, 0.001, 5.929], [-5.936, 6.927, 5.867], [0.018, 5.62, 5.896], [1.978, 6.963, 5.909], [-3.991, 4.217, 7.744], [-1.962, 2.899, 7.773], [-3.939, 9.613, 7.956], [-6.007, 8.258, 7.806], [0.007, 4.325, 7.956], [-1.813, 8.101, 7.928], [3.48, 5.74, 9.768], [-4.19, 5.129, 9.979], [-2.127, 1.846, 9.866], [-6.108, 6.851, 9.833], [-0.71, 7.025, 10.042], [-3.636, 8.079, 10.667], [0.294, 3.582, 10.72], [-2.132, 5.388, 11.424], [-1.143, 9.035, 11.449], [2.73, 4.694, 11.87], [-6.404, 5.614, 12.63], [1.216, 8.158, 12.727], [-3.611, 6.623, 13.136], [0.203, 2.505, 13.27], [-1.442, 8.04, 14.165], [-5.093, 8.842, 14.372], [-0.538, 5.166, 14.157], [-6.821, 4.582, 15.658], [-2.24, 3.566, 15.404], [-0.482, 1.447, 15.822], [-4.149, 5.463, 15.634], [-2.996, 7.704, 17.128], [1.34, 4.948, 16.474], [-5.68, 8.115, 18.098], [-0.172, 7.736, 16.771], [-3.067, 10.343, 18.662], [-1.257, 4.317, 17.848], [-4.216, 5.387, 18.626], [-0.256, 2.143, 19.709], [1.54, 5.987, 19.241], [-2.205, 6.968, 19.982], [-3.33, 3.519, 20.555], [-5.654, 6.744, 21.33], [-4.924, 9.466, 20.85], [-0.39, 7.222, 22.396], [-0.024, 4.287, 21.771], [-2.923, 8.842, 22.875], [2.637, 6.457, 22.604], [-3.627, 4.571, 24.062], [-6.51, 5.92, 23.921], [-1.062, 3.278, 24.233], [-0.409, 6.496, 25.309], [-6.115, 8.652, 24.992]]}}], "notes_on_the_results": {"notes": ["in cell 1 the two interfaces together are rich in the semiconductor's anions, as the search could choose among a face's endings and add atoms; a real contact with fewer to draw on could have another barrier", "in its cell the two crystals have mixed, so the interface isn't abrupt: the barrier there is that of the mixed layer found, and not of the contact's own crystal and face, and the interface energy includes the heat of that reaction, as far as this thin cell and short search let it go", "the search could add or remove atoms at the chemical potentials given, as if from a reservoir, and the interface energy includes what that gained; had the two crystals been their only source, with pure elements left over or the alloy's proportions shifted, the same cells would give −1.07 J/m², or less if those elements reacted in turn", "in cell 1 the thin contact has sheared, changed its structure or lost its order, as most atoms in its middle have left its crystal's sites, and the interface energy includes what that gained"]}, "run_times": ["structure search with the learned potential PET-MAD, 2 runs (116 to 117 atoms): 514 to 809 s each on 16 vCPUs (AMD EPYC).", "r²SCAN relaxation in our DFT code (116 atoms): 94 s on 16 vCPUs (AMD EPYC).", "r²SCAN single point in our DFT code (116 atoms): 585 s on 16 vCPUs (AMD EPYC)."]}